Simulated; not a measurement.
{"formula": "NdPt", "space_group": "Pnma", "property": "relaxed structure and formation energy", "method": {"name": "r²SCAN", "program": "our DFT code", "known_error": "On compounds of trivalent lanthanides with 4f in the core in our tests, it missed measured volumes by 1.5% and five formation enthalpies by 0.1 eV per atom on average. Its competing phases and elements may have used one too. Put on one zero, their energies agreed within 0.13 meV per atom in nine of ten, but about one magnetic run in fifty ended in another state."}, "notes": ["A learned potential took the relaxation's first steps, and DFT finished it. No distortion of lower symmetry was looked for, except any that an order of spins or orbitals brings, so the crystal may be unstable against one.", "The values with spin–orbit coupling rest on a further run, with no atom moved. All the others leave it out. In our tests on six compounds, our DFT code and VASP differed by 0.01 eV per atom on average in the coupling's effect on the formation energy. The coupling's change in the states at the Fermi level is from a coarse mesh of k-points, which in our tests left it up to 0.06 per eV per atom off.", "The hull is built from a list of measured and predicted phases of these elements, in the same method. Most of those were relaxed by a learned potential and then loosely by DFT, which in a few left the potential's cell as it was.", "The states at the Fermi level are averaged over about 0.1 eV.", "The formation energy is relative to double hcp Nd and fcc Pt.", "Nd is calculated as trivalent, with its 4f electrons held in the core, so their moment and levels are left out. Its PAW file is pslibrary's, regenerated with an added f projector that was set by agreement with VASP.", "Holding 4f in the core leaves false steps in formation energy from one lanthanide to the next. The energy above the hull mostly cancels these steps. A frozen 4f shell overstates the lanthanides' contraction. In our r²SCAN tests against measured cells, insulators' volumes were typically 2% too large with Pr or Nd and 1 to 2% too small with Dy to Tm, against 0.5% too large with Y, La or Lu.", "Its values with spin–orbit coupling are our DFT code's without it, plus the changes that VASP finds in r²SCAN, since our DFT code can't add it with our PAW files that hold 4f electrons in the core."], "structure": {"cell": {"a": 7.36, "b": 4.58, "c": 5.708}, "sites": [["Nd", "4c", 0.1828, 0.25, 0.1392], ["Pt", "4c", 0.0444, 0.25, 0.6527]], "relaxed_in": "r²SCAN", "before_relaxation": {"source": "a calculated one from the Materials Project", "space_group": "Pnma", "cell": {"a": 7.343, "b": 4.599, "c": 5.704}, "sites": [["Nd", "4c", 0.183, 0.25, 0.1383], ["Pt", "4c", 0.0441, 0.25, 0.6527]]}}, "values": {"formation_energy_eV_per_atom": -1.252, "energy_above_hull_meV_per_atom": 0, "band_gap_eV": 0.0, "states_at_fermi_level_per_eV_per_atom": 0.53, "unenhanced_sommerfeld_coefficient_mJ_per_K2_per_mol_of_atoms": 1.25, "density_g_per_cm3": 11.71, "volume_Å3_per_atom": 24.05, "magnetic_order_without_4f_moments": "none", "formation_energy_with_spin_orbit_eV_per_atom": -1.233, "band_gap_with_spin_orbit_eV": 0.0, "states_at_fermi_level_with_spin_orbit_per_eV_per_atom": 0.55, "dimensions_of_bonding": 3, "is_polar": false, "nearest_neighbours_Å": {"Pt–Pt": 2.95, "Nd–Pt": 2.96}, "neighbours": {"Nd": "7 Pt at 2.96 to 3.14 Å and 8 Nd (4 at 3.79, 2 at 3.87 and 2 at 3.89 Å)", "Pt": "2 Pt at 2.95 Å and 7 Nd at 2.96 to 3.14 Å"}, "lowest_mixture_of_other_formulas": [{"formula": "Nd5Pt6", "space_group": "Cmmm", "share_of_atoms": 0.55, "formation_energy_eV_per_atom": -1.192, "structure_is_from": "Alexandria"}, {"formula": "Nd5Pt4", "space_group": "Pnma", "share_of_atoms": 0.45, "formation_energy_eV_per_atom": -1.111, "structure_is_by_analogy": true}], "energy_above_that_mixture_meV_per_atom": -96}, "measured": ["Measured: formation enthalpy -208.8 kJ/mol (direct synthesis calorimetry at 1477 K).", "Measured on NdPt (Cmcm): volume 23.51 Å³/atom (diffraction)."], "notes_on_the_results": {"notes": ["Another structure of this formula, a measured one (COD 1523379) in space group Cmcm, lies 7 meV per atom above the crystal.", "The relaxed crystal is itself among the listed phases, one from the Materials Project, and the Materials Project or the COD lists a sample in its space group.", "No lower state came from starting with parallel spins."]}, "run_times": {"relaxation_and_ground_state": ["Our DFT code, r²SCAN single point, 5 runs (8 atoms): from 12 s (180 k-points, light settings) to 25 s (480 k-points) on 4 vCPUs (AMD EPYC), summing to 88 s.", "Our DFT code, r²SCAN relaxation, 2 runs (8 atoms, 5 steps): 11 s (200 k-points) and 15 s (480 k-points) on 16 vCPUs (AMD EPYC).", "Our DFT code, r²SCAN single point with band energies (8 atoms, 240 k-points, bands at 222 k-points): 12 s on 16 vCPUs (AMD EPYC)."]}}